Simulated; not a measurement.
{"formula": "Fe9Ge", "space_group": "C2/m", "property": "electric field gradients and quadrupole couplings", "method": {"name": "r²SCAN", "program": "dft", "known_error": "In our tests on 74 crystals, none a known magnet or with a U, 83 quadrupole couplings lay typically 10% from the measured ones, but small ones can be far off, and in four salts with nearly degenerate d orbitals Fe's Mössbauer splittings were mostly 1.6 to 3 times too large."}, "notes": ["The gradients are for atoms at rest. Vzz is the tensor's principal value of largest size. A coupling is the size of eQVzz/h, for the isotope's tabulated quadrupole moment Q (Stone, IAEA, INDC(NDS)-0833, 2021). A site's number counts its element's sites in the structure's order.", "The gradients are those of the magnetic state, whose order, uneven filling of the orbitals or slight distortion can give a site a gradient or an asymmetry that the structure's symmetry forbids. Where it makes a site's atoms differ, the largest is given. An NQR line leaves out the hyperfine field of that order, which would split it.", "The remaining notes are on the crystal's structure and ground state.", "r²SCAN can give a metal moments that are too large, or that the real one lacks, and can choose the wrong order."], "caution": "Some of these results are doubtful; see the notes after them.", "structure": {"cell": {"a": 12.191, "b": 4.045, "c": 4.975, "beta": 105.83}, "sites": [["Fe", "2a", 0, 0, 0], ["Fe", "4i", 0.1991, 0, 0.3002], ["Fe", "4i", 0.2025, 0, 0.8045], ["Fe", "4i", 0.3975, 0, 0.6063], ["Fe", "4i", 0.4013, 0, 0.1068], ["Ge", "2c", 0, 0, 0.5]], "relaxed_in": "r²SCAN", "starting_structure": "a guess, made by putting other elements into another crystal's structure, and relaxing or resizing it with learned potentials"}, "values": {"sites": {"Fe1": {"Vzz_1e21_V_per_m2": 5.68, "asymmetry": 0.07}, "Fe2": {"Vzz_1e21_V_per_m2": 2.4, "asymmetry": 0.39}, "Fe3": {"Vzz_1e21_V_per_m2": 3.3, "asymmetry": 0.08}, "Fe4": {"Vzz_1e21_V_per_m2": -2.7, "asymmetry": 0.83}, "Fe5": {"Vzz_1e21_V_per_m2": -2.66, "asymmetry": 0.09}, "Ge": {"Vzz_1e21_V_per_m2": 1.03, "asymmetry": 0.84, "Vzz_axis": "at 82° to its shortest bond (to Fe)", "isotope": "73Ge", "quadrupole_coupling_size_MHz": 4.87, "highest_NQR_line_MHz": 0.762}}}, "ground_state": {"method": "r²SCAN", "program": "dft", "energy_above_hull_meV_per_atom": 0, "magnetic_order": "ferromagnetic"}, "notes_on_the_results": {"notes": ["By Löwdin's projections, Ge's p orbital along the axis of Vzz holds 1.15 electrons, and the two across it 1.17 each on average. These counts move charge from anions to cations, so they compare only between sites with like neighbours, and to about 0.03 electron. In our tests an imbalance of under 0.2 electron followed the gradient poorly.", "At Fe1, Fe2, Fe3, Fe4 and Fe5, a coarser mesh of k-points may change the gradient by up to a quarter, or by 0.04 × 10²¹ V/m² where it is small.", "Where the asymmetry is near 1, Vzz's sign and axis say little."]}, "run_times": {"this_property": ["r²SCAN single point with electric field gradients, 2 runs (10 atoms, spin-polarised): 2.1 min (1,600 k-points) and 5.0 min (3,360 k-points) on 16 vCPUs (AMD EPYC).", "r²SCAN single point (10 atoms, 800 k-points, spin-polarised): 88 s on 16 vCPUs (AMD EPYC).", "Together these used 2.3 vCPU-hours."]}}